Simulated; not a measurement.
{"series": "surface segregation, as the face changes (dopant: Al; its sublattice: cation sites; crystal: GaN; cover: none)", "what_changes": "the face", "about": "These values are gathered from the members' own records, and the series may have further members that aren't given here. A pair of members is compared in the methods that have both. The methods disagree on it if two put it in opposite orders, each by more than any stated margin, and it's otherwise too close to tell if one is within that margin. Signs are counted likewise. A percentage is null where the mean size is within the margin. Agreement between methods doesn't show that they're right.", "quantities": [{"quantity": "the segregation energy from a deep layer to the lowest site in the outermost layer of the atoms that it replaces, with any cover left in place, in eV", "methods_and_checks": ["Plane-wave PAW DFT on slabs in the DFT code, with no zero-point terms. The structures were relaxed with r²SCAN+rVV10, and any other method is a single point on those. This sort of step missed our check against measurements. Against 6 measured segregation enthalpies on Si(001) and Ge(001), r²SCAN+rVV10 was off by 0.29 eV on average (53% of their mean size), and too low in 4. On the same structures the error was 0.30 eV (53%) in HSE06-D3(BJ), 0.26 eV (47%) in rev-vdW-DF2, 0.28 eV (51%) in RPBE. Of 9 differences over 0.3 eV between those cases, r²SCAN+rVV10 had the right sign in 8, and was off by 0.39 eV (72%) on average. The references are all one laboratory's, from growth that may not have reached equilibrium, and no compound was checked. RPBE has no dispersion term, so can put a state that dispersion binds, as it does a large adsorbed molecule, far too high. The methods' agreement is therefore also counted without it. "], "members": [{"member": "(000-1)-2×2 with metal adatoms", "r²SCAN+rVV10": 0.3, "HSE06-D3(BJ)": 0.27, "rev-vdW-DF2": 0.41, "RPBE": 0.45, "ωB97M-V": 0.16}, {"member": "(0001)-2×2 with metal adatoms", "r²SCAN+rVV10": 2.21, "HSE06-D3(BJ)": 2.21, "rev-vdW-DF2": 2.26, "RPBE": 2.26}, {"member": "(10-10)", "r²SCAN+rVV10": 0.34, "HSE06-D3(BJ)": 0.37, "rev-vdW-DF2": 0.38, "RPBE": 0.42, "ωB97M-V": 0.32}, {"member": "(11-20)", "r²SCAN+rVV10": 0.29, "HSE06-D3(BJ)": 0.31, "rev-vdW-DF2": 0.34, "RPBE": 0.39, "ωB97M-V": 0.26}], "agreement": {"margin": 0.03, "all methods but RPBE": {"on_each_member's_sign": {"agree": 4, "disagree": 0}, "on_each_pair's_order": {"agree": 4, "disagree": 1, "too_close_to_tell": 1}}, "all methods": {"on_each_member's_sign": {"agree": 4, "disagree": 0}, "on_each_pair's_order": {"agree": 3, "disagree": 1, "too_close_to_tell": 2}}, "HSE06-D3(BJ) against r²SCAN+rVV10": {"on_each_member's_sign": {"agree": 4, "disagree": 0}, "on_each_pair's_order": {"agree": 5, "disagree": 0, "too_close_to_tell": 1}, "mean_difference": 0.005, "mean_absolute_difference_as_percent_of_the_mean_size": 2.5, "mean_absolute_difference_in_changes_between_members_as_percent_of_their_mean_size": 3.4}, "rev-vdW-DF2 against r²SCAN+rVV10": {"on_each_member's_sign": {"agree": 4, "disagree": 0}, "on_each_pair's_order": {"agree": 4, "disagree": 0, "too_close_to_tell": 2}, "mean_difference": 0.0625, "mean_absolute_difference_as_percent_of_the_mean_size": 8.0, "mean_absolute_difference_in_changes_between_members_as_percent_of_their_mean_size": 3.6}, "ωB97M-V against r²SCAN+rVV10": {"on_each_member's_sign": {"agree": 3, "disagree": 0}, "on_each_pair's_order": {"agree": 2, "disagree": 0, "too_close_to_tell": 1}, "mean_difference": -0.0633, "mean_absolute_difference_as_percent_of_the_mean_size": 20.4, "mean_absolute_difference_in_changes_between_members_as_percent_of_their_mean_size": 240.0}, "RPBE against r²SCAN+rVV10": {"on_each_member's_sign": {"agree": 4, "disagree": 0}, "on_each_pair's_order": {"agree": 3, "disagree": 0, "too_close_to_tell": 3}, "mean_difference": 0.095, "mean_absolute_difference_as_percent_of_the_mean_size": 12.1, "mean_absolute_difference_in_changes_between_members_as_percent_of_their_mean_size": 5.5}}}, {"quantity": "the segregation energy from a deep layer to the lowest site in the second outermost layer of the atoms that it replaces, with any cover left in place, in eV", "methods_and_checks": ["Plane-wave PAW DFT on slabs in the DFT code, with no zero-point terms. The structures were relaxed with r²SCAN+rVV10, and any other method is a single point on those. This sort of step missed our check against measurements. Against 6 measured segregation enthalpies on Si(001) and Ge(001), r²SCAN+rVV10 was off by 0.29 eV on average (53% of their mean size), and too low in 4. On the same structures the error was 0.30 eV (53%) in HSE06-D3(BJ), 0.26 eV (47%) in rev-vdW-DF2, 0.28 eV (51%) in RPBE. Of 9 differences over 0.3 eV between those cases, r²SCAN+rVV10 had the right sign in 8, and was off by 0.39 eV (72%) on average. The references are all one laboratory's, from growth that may not have reached equilibrium, and no compound was checked. RPBE has no dispersion term, so can put a state that dispersion binds, as it does a large adsorbed molecule, far too high. The methods' agreement is therefore also counted without it. "], "members": [{"member": "(000-1)-2×2 with metal adatoms", "r²SCAN+rVV10": -0.04, "HSE06-D3(BJ)": -0.05, "rev-vdW-DF2": -0.02, "RPBE": -0.01}, {"member": "(0001)-2×2 with metal adatoms", "r²SCAN+rVV10": 0.34, "HSE06-D3(BJ)": 0.36, "rev-vdW-DF2": 0.37, "RPBE": 0.39}, {"member": "(10-10)", "r²SCAN+rVV10": -0.1, "HSE06-D3(BJ)": -0.09, "rev-vdW-DF2": -0.08, "RPBE": -0.06, "ωB97M-V": -0.1}, {"member": "(11-20)", "r²SCAN+rVV10": -0.04, "HSE06-D3(BJ)": -0.04, "rev-vdW-DF2": -0.03, "RPBE": -0.01, "ωB97M-V": -0.05}], "agreement": {"margin": 0.03, "all methods but RPBE": {"on_each_member's_sign": {"agree": 2, "disagree": 0, "too_close_to_tell": 2}, "on_each_pair's_order": {"agree": 5, "disagree": 0, "too_close_to_tell": 1}}, "all methods": {"on_each_member's_sign": {"agree": 2, "disagree": 0, "too_close_to_tell": 2}, "on_each_pair's_order": {"agree": 5, "disagree": 0, "too_close_to_tell": 1}}, "HSE06-D3(BJ) against r²SCAN+rVV10": {"on_each_member's_sign": {"agree": 4, "disagree": 0}, "on_each_pair's_order": {"agree": 5, "disagree": 0, "too_close_to_tell": 1}, "mean_difference": 0.005, "mean_absolute_difference_as_percent_of_the_mean_size": 7.7, "mean_absolute_difference_in_changes_between_members_as_percent_of_their_mean_size": 7.6}, "rev-vdW-DF2 against r²SCAN+rVV10": {"on_each_member's_sign": {"agree": 2, "disagree": 0, "too_close_to_tell": 2}, "on_each_pair's_order": {"agree": 5, "disagree": 0, "too_close_to_tell": 1}, "mean_difference": 0.02, "mean_absolute_difference_as_percent_of_the_mean_size": 15.4, "mean_absolute_difference_in_changes_between_members_as_percent_of_their_mean_size": 4.5}, "ωB97M-V against r²SCAN+rVV10": {"on_each_member's_sign": {"agree": 2, "disagree": 0}, "on_each_pair's_order": {"agree": 1, "disagree": 0}, "mean_difference": -0.005, "mean_absolute_difference_as_percent_of_the_mean_size": 7.1, "mean_absolute_difference_in_changes_between_members_as_percent_of_their_mean_size": 16.7}, "RPBE against r²SCAN+rVV10": {"on_each_member's_sign": {"agree": 2, "disagree": 0, "too_close_to_tell": 2}, "on_each_pair's_order": {"agree": 5, "disagree": 0, "too_close_to_tell": 1}, "mean_difference": 0.0375, "mean_absolute_difference_as_percent_of_the_mean_size": 28.8, "mean_absolute_difference_in_changes_between_members_as_percent_of_their_mean_size": 5.3}}}]}